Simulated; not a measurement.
{"formula": "Sc3Ag", "space_group": "Immm", "property": "plasma frequency and Fermi velocity", "method": {"name": "r²SCAN", "program": "The DFT code and BoltzTraP2 26.3.1", "known_error": "In our tests on 28 metals, its plasma frequencies missed the measured ones by 13% in the median and were mostly too high, most of all in the magnets Fe and FeSn, at 1.7 and 2.6 times the measured."}, "notes": ["BoltzTraP2 interpolated the bands from 980 irreducible k-points. The sums over the Fermi surface are at 300 K, without spin–orbit coupling. The plasma frequency is Drude's, unscreened. All electrons are taken to have one mean free path λ, which isn't calculated. Correlations that make electrons heavier are left out."], "values": {"plasma_frequency_eV": 3.08, "rms_fermi_velocity_1e5_m_per_s": 2.79, "resistivity_times_mean_free_path_1e-16_ohm_m2": 16.1, "lowest_plasma_frequency_eV": 2.45, "highest_plasma_frequency_eV": 3.67, "resistivity_times_mean_free_path_along_best_axis_1e-16_ohm_m2": 12.7, "resistivity_times_mean_free_path_along_worst_axis_1e-16_ohm_m2": 20.8}, "structure": {"cell": {"a": 3.502, "b": 4.907, "c": 10.358}, "sites": [["Sc", "2a", 0, 0, 0], ["Sc", "4j", 0.5, 0, 0.28], ["Ag", "2c", 0.5, 0.5, 0]], "relaxed_in": "r²SCAN", "starting_structure": "a calculated one from the Alexandria database"}, "ground_state": {"method": "r²SCAN", "program": "dft", "energy_above_hull_meV_per_atom": 49, "magnetic_order": "none"}, "notes_on_the_results": {"notes": ["The plasma frequency is 3.67 eV along a, 3.00 along c and 2.45 along b, with a root mean square of 3.08. On their own k-mesh, these sums have 1.04 states per eV and atom at the Fermi level.", "The resistivity times λ is 12.7 × 10⁻¹⁶ Ω m² along a, 16.8 along c and 20.8 along b, with a harmonic mean of 16.1.", "The remaining notes are on the crystal's structure and ground state.", "Another structure of this formula, one from Alexandria in space group Imma, lies 32 meV per atom below the crystal."]}, "run_times": {"this_property": ["r²SCAN single point with band energies, 4 runs (4 atoms, 480 k-points): from 9 s (bands at 162 k-points) to 17 s (bands at 408 k-points) on 4 vCPUs, summing to 54 s.", "r²SCAN single point with band energies (4 atoms, 480 k-points, bands at 980 k-points): 9 s on 16 vCPUs (AMD EPYC).", "BoltzTraP2, band interpolation and Boltzmann transport, 3 runs (4 atoms): from 4 s (4 bands, 162 irreducible k-points) to 12 s (5 bands, 980 irreducible k-points) on 4 vCPUs (Intel Xeon), summing to 23 s.", "Together these used 7.5 vCPU-minutes."]}}